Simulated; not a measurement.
{"formula": "Cu2ZnIn2S5", "space_group": "Cm", "property": "lattice thermal conductivity", "of": {"temperature_K": 600}, "method": {"name": "the phonons' Boltzmann equation with three-phonon, four-phonon and isotope scattering, and wave-like tunnelling between branches, on forces from r²SCAN", "program": "The DFT code, phono3py 4.13 and FourPhonon 1.3, with our own scripts for the force constants", "known_error": "In our tests near 300 K, some in PBEsol, crystals that were too anharmonic for this method or had imaginary modes came out at 0.3 to 4 times the measured value."}, "notes": ["The crystal is taken as perfectly ordered, and any mixing of its elements on one kind of site, as in a solid solution, would usually lower the conductivity, and greatly if their masses differ widely.", "An element's sites are numbered in the order in which the structure lists them.", "Wavevectors q are in the reciprocal axes of the conventional cell.", "The remaining notes are on the crystal's structure and ground state.", "r²SCAN puts Cu's and Ag's filled d levels too high, so such a compound's gap is typically 0.6 to 1.1 eV too narrow, and can close."], "caution": "Some of these results are doubtful; see the notes after them.", "structure": {"cell": {"a": 20.263, "b": 3.91, "c": 5.477, "beta": 105.68}, "sites": [["Cu", "2a", 0, 0, 0], ["Cu", "2a", 0.1998, 0, 0.2017], ["Zn", "2a", 0.4062, 0, 0.4154], ["In", "2a", 0.5965, 0, 0.6031], ["In", "2a", 0.8025, 0, 0.8183], ["S", "2a", 0.1005, 0, 0.3269], ["S", "2a", 0.3004, 0, 0.5311], ["S", "2a", 0.4963, 0, 0.7749], ["S", "2a", 0.7001, 0, 0.98], ["S", "2a", 0.9073, 0, 0.1755]], "relaxed_in": "r²SCAN", "starting_structure": "a calculated one from the Materials Project"}, "values": {"conductivity_W_per_m_K": null}, "ground_state": {"method": "r²SCAN", "program": "dft", "energy_above_hull_meV_per_atom": 12, "magnetic_order": "none"}, "notes_on_the_results": {"notes": ["The conductivity isn't settled, since in displacements as large as thermal motion's at 600 K the cubic forces are 30.6% of the harmonic ones, and we trust force constants of the lattice at rest only up to 30%. Its phonons' widths are on average 5.4% of their frequencies. The fitted force constants give no imaginary phonon.", "The solution itself came to 3.48 W/(m K), as a mean over directions. That and the figures below may be far off, and count as no values. In our tests, crystals that were too anharmonic mostly came out at 0.4 to 0.9 times their measured conductivities, but CuI at 4 times. The force constants were fitted to the forces in 142 randomly displaced supercells, with Born charges found by perturbation theory with r²SCAN.", "By direction, the solution came to 3.42 W/(m K) along a, 3.68 along b and 3.32 along c.", "The heat capacity is 1.94 MJ/(m³ K). In displacements as large as classical thermal motion's, the cubic forces are 31% of the harmonic ones. The strongest bonds set that figure, which says little of a loosely held atom. Over all the modes, most of which carry little heat, the phonons' widths are on average 5.4% of their frequencies, and would be 3.4% without four-phonon scattering. Four-phonon collisions make 30% of the scattering of those that carry the heat.", "Half of the heat is carried by phonons below 35 cm⁻¹, and nine tenths below 67, in a spectrum that reaches 353 and whose widest gap runs from 163 to 235. Half is carried by free paths of over 78 nm, in modes that hold 0.46% of the heat capacity. Half is carried by phonons that are faster than 2.5 km/s, and half by those that live longer than 29 ps. These medians follow whichever modes still carry the heat, so more scattering can raise them.", "By frequency, 14% of the heat is carried below 20 cm⁻¹, and from there, in steps of 10 cm⁻¹, the shares are 24, 22, 17, 10, 4, 2, 1 and 1%, with 5% above 100. By branch, counted from the lowest at each wavevector, the first 6 carry 32, 32, 21, 5, 1 and 1%, and the other 24 together 9%.", "These are the 8 modes with the largest shares of the heat on this mesh of 990 wavevectors, each with its number of equivalent wavevectors, its frequency, speed and lifetime, and their joint share: branch 3 at q = (0, 0, 1/11), ×2, 27 cm⁻¹, 4.7 km/s, 60 ps, 2.9%; branch 3 at q = (0, 1/15, 0), ×2, 29 cm⁻¹, 5.0 km/s, 51 ps, 2.9%; branch 3 at q = (1/3, 0, 0), ×2, 28 cm⁻¹, 4.8 km/s, 52 ps, 2.6%; branch 2 at q = (0, 1/15, 1/11), ×4, 20 cm⁻¹, 3.1 km/s, 64 ps, 2.4%; branch 3 at q = (1/3, 1/15, 0), ×4, 36 cm⁻¹, 4.4 km/s, 30 ps, 2.2%; branch 3 at q = (1/3, 0, −1/11), ×2, 35 cm⁻¹, 5.0 km/s, 38 ps, 2.1%; branch 3 at q = (0, 1/15, 1/11), ×4, 42 cm⁻¹, 5.0 km/s, 22 ps, 2.1%; branch 2 at q = (0, 0, 1/11), ×2, 16 cm⁻¹, 2.7 km/s, 110 ps, 1.9%. The modes nearest Γ also stand for the longer waves that the mesh misses, so their shares, and those of the lowest frequencies, depend on the mesh. The four-phonon rates are sampled at random, so the lifetime and share of a mode that is scattered mostly that way can be far off.", "It would be 43% higher without four-phonon scattering, the same with one isotope of each element, and the same by relaxation times. Tunnelling between modes gives 6% of it, or 0.21 W/(m K), which is left out of the shares of the heat above. Our own correction for the longest sound waves, which phono3py's mesh samples poorly, gives 15% of the conductivity. In grains of 100 nm, whose walls scatter every phonon, it is 2.04 W/(m K), or 59% as much. Of the heat in those grains, tunnelling aside, half is carried below 44 cm⁻¹ and nine tenths below 88, and the lowest three branches carry 74%. With the bulk crystal's tunnelling, the conductivity within such a grain is 1.93 W/(m K) along a, 2.34 along b and 1.84 along c. Tunnelling isn't calculated again for the mean values without four-phonon scattering, with one isotope of each element and in grains, but is held at 0.21 W/(m K).", "By the fitted force constants, the lowest optical mode at Γ is 50 cm⁻¹, moving the atoms mostly along b, with 71% of its kinetic energy on In (38% on In1 and 33% on In2) and 18% on S; and the lowest mode of the waves that double the cell, at the zone-boundary point q = (1, 0, 0), is 30 cm⁻¹, moving the atoms mostly along b, with 49% of its kinetic energy on In (27% on In2 and 23% on In1), 24% on S and 22% on Cu (22% on Cu2). Under 40 cm⁻¹ the fit can be off by tens of cm⁻¹, and can hide a weak instability.", "At 600 K its phonons are strongly damped. Heat then also shifts their frequencies, which is left out, and can change the value by a third or more.", "A separate calculation of its harmonic spectrum, by frozen waves, found no imaginary mode at its own wavevectors."]}, "run_times": {"this_property": ["Drawing of randomly displaced supercells: 1 s on 4 vCPUs (Intel Xeon).", "r²SCAN single point, 80 runs: from 32 s (30 atoms, 28 k-points) to 9.5 min (50 atoms, 3×3×3 k-mesh) on 4 vCPUs, summing to 2.1 h.", "r²SCAN single point, 58 runs: from 10 s (30 atoms, 28 k-points) to 95 s (50 atoms, 21 k-points) on 16 vCPUs, summing to 27 min.", "r²SCAN single point, 8 runs: from 3 s (40 atoms, 36 k-points) to 3 s (50 atoms, 30 k-points) on one H100 GPU, summing to 27 s.", "r²SCAN DFPT permittivity and Born charges with their ground state (10 atoms, 192 k-points, further k-points of its own for the field's response): 4.4 min on 4 vCPUs (Intel Xeon 6975P-C).", "phono3py and FourPhonon, phonon Boltzmann transport with three-phonon scattering and randomly sampled four-phonon processes, after a fit of force constants to given forces (10 atoms, 990 three-phonon q-points): 8.1 min on 16 vCPUs (AMD EPYC).", "Together these used 18 vCPU-hours and 27 s of an H100."]}}